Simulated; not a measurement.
{"title": "Dissociative adsorption, on bare Cu(111): SiCl₄ dissociates at its bond to Cl", "sort": "dissociative adsorption", "process": "Steps of this sort occur in chemical vapour and atomic layer deposition. These molecules and this surface are one of many combinations that were calculated for comparison, and need not be a working process.", "equation": "SiCl₄ → SiCl₃* + Cl*", "notation": "A star marks what is bound to the surface.", "surface": "bare Cu(111)", "molecules": ["SiCl₄, silicon tetrachloride"], "series": [{"series": "on several surfaces: SiCl₄ dissociates at its bond to Cl", "what_changes": "the surface", "here": "bare Cu(111)"}, {"series": "on bare Cu(111): MCl₄ dissociates at its bond to Cl", "what_changes": "the central atom M", "here": "Si"}, {"series": "on bare Cu(111): SiL₄ dissociates at its bond to L", "what_changes": "the ligand L", "here": "Cl"}, {"series": "on bare Cu(111): a precursor of Si dissociates at its bond to Cl", "what_changes": "the rest of the precursor", "here": "SiCl₄"}], "method": {"slab": "The slab was cut from the bulk crystal, with 4 atomic layers. The lowest 2 are held at the bulk's places. The cell has r²SCAN+rVV10's own lattice constants. For this record DFT relaxed all but the 32 held atoms of the slab's 64 (Cu₆₄), in a periodic cell of 10.07 by 10.07 Å at 120° (0.88 nm²) that is 25 Å high.", "dft": "Plane-wave PAW DFT in our DFT code, with a cutoff of 510 eV (around which the plane waves fade out), a 4×4 mesh of k-points shifted from Γ by 0.5 and 0.5 of a step, Gaussian smearing of 0.2 eV and a dipole correction. Each gas is one molecule in a box, at the same cutoff. Structures were converged on r²SCAN+rVV10's own forces, to 0.03 eV/Å unless a doubt says otherwise, by our optimiser, in which a learned potential only chooses the next point. Each energy is then a single point with a search for lower electronic states, magnetic ones included. The values in rev-vdW-DF2 and RPBE are such single points on r²SCAN+rVV10's structures, and not those methods' own minima or saddles. RPBE has no dispersion term, so can put a state that dispersion binds, as it does a large adsorbed molecule, far too high.", "search": "Paths were searched with the potential PET-MAD (PET-MAD-S 1.6, learned from r²SCAN without spin), with D3(BJ) added. From 6 choices of reacting atoms it relaxed 199 poses with the bonds half made, tried to climb from 33 of them to saddles, and drove the bonds from 20 other starts, and found 37 paths, repeats included. The choices were of these sorts: over one Cu atom; with the molecule's Si brought to a Cu atom bonded to nine Cu, and its Cl to a Cu atom bonded to nine Cu; with only the ligand brought to a Cu atom bonded to nine Cu. A second learned potential made 144 further searches for saddles and relaxed 200 poses of the adsorbed gas. 10 of the lowest paths were then tried in DFT. The record gives one that runs downhill from the gas if there is one, and otherwise the lowest, preferring those without side reactions. Each saddle has a negative curvature in DFT, and was followed down on both sides. A lower path, or another reaction altogether, may exist. Any barrier between the gas and the path's start wasn't searched for in DFT.", "zero_point_terms": "They are harmonic, from the vibrations of 7 atoms at and around the reacting bonds, with all the others held. Each is for r²SCAN+rVV10's own states, and needn't suit a method whose value is between others.", "warnings": "The optimiser's points go through the program's interface for dynamics, which can warn of a trajectory's energy whenever the search jumps to an unrelated structure. A real change of electronic state at a given structure shows against its single point, and is then listed as a doubt."}, "known_errors": ["This sort of step missed our check against measurements. Against 10 barriers from the gas to the dissociation of H₂, CH₄ and NH₃ on elemental metals, derived from experiments, r²SCAN+rVV10 was off by 0.34 eV on average (55% of their mean size), and too low in 9. Of 24 differences over 0.3 eV between those cases, r²SCAN+rVV10 had the right sign in 24, and was off by 0.26 eV (35%) on average. Most of the references are for a rigid face, where ours relaxes. That of H₂ on Ru is on the way in from the gas, where ours is a later saddle. No precursor was checked.", "In 97 random steps of this kind, searched with one potential, a second search with twice the tries found a path more than 0.1 eV lower, or one with no barrier, in 16, where barriers averaged 0.9 eV. Three slower ones hadn't ended, and neither search can find a mechanism that wasn't among its routes.", "On our structures, mostly of non-metals, VASP's single points repeated 133 of r²SCAN+rVV10's barriers to 0.008 eV on average (1% of their mean size), and 159 reaction energies to 0.012 eV (1%). A finer k-mesh moved such values by under 0.01 eV on average (under 1%), and by 0.17 eV at most.", "Energies are electronic ones, extrapolated to no smearing, with no zero-point, thermal or entropy terms and no spin–orbit coupling. They hold for this slab and coverage, and the slab's size wasn't varied for this case."], "reacting_bonds": {"site_and_mechanism": "with the molecule's Si brought to a Cu atom bonded to nine Cu, and its Cl to a Cu atom bonded to nine Cu", "bonds_to_break": ["Si65–Cl67"], "pairs_that_the_search_drew_together": ["Si65–Cu60", "Cl67–Cu59"]}, "outcome": "One saddle was found on the path.", "values": [{"quantity": "barrier", "definition": "The energy of the saddle less that of the path's start.", "eV": {"r²SCAN+rVV10": 0.78, "rev-vdW-DF2": 0.82, "RPBE": 1.37}, "agreement": "The slab's 2 methods with dispersion span 0.04 eV, or 5% of r²SCAN+rVV10's value.", "zero_point_term_to_add_eV": {"r²SCAN+rVV10": -0.03}}, {"quantity": "saddle's energy from the gas", "definition": "The energy of the saddle less that of the reactants apart. It's negative where the saddle lies below the gas's level.", "eV": {"r²SCAN+rVV10": 0.29, "rev-vdW-DF2": 0.47, "RPBE": 1.72}, "agreement": "The slab's 2 methods with dispersion agree on the sign, and span 0.18 eV, or 62% of r²SCAN+rVV10's value. RPBE, without dispersion, has the same sign as r²SCAN+rVV10.", "zero_point_term_to_add_eV": {"r²SCAN+rVV10": -0.03}}, {"quantity": "reverse barrier", "definition": "The energy of the saddle less that of the path's end.", "eV": {"r²SCAN+rVV10": 1.77, "rev-vdW-DF2": 1.5, "RPBE": 1.4}, "agreement": "The slab's 2 methods with dispersion span 0.27 eV, or 15% of r²SCAN+rVV10's value.", "zero_point_term_to_add_eV": {"r²SCAN+rVV10": 0.0}}, {"quantity": "largest rise", "definition": "Each method's own largest rise from one state to a later one, between the reactants and the products, among the states that it calculated. In r²SCAN+rVV10 it's from the path's start to the saddle.", "eV": {"r²SCAN+rVV10": 0.78, "rev-vdW-DF2": 0.82, "RPBE": 1.72}, "agreement": "The slab's 2 methods with dispersion span 0.04 eV, or 5% of r²SCAN+rVV10's value.", "zero_point_term_to_add_eV": {"r²SCAN+rVV10": -0.03}}, {"quantity": "adsorption energy", "definition": "The energy of the path's start less that of the reactants apart. It's negative where the gas binds, before it reacts. Only places near the reacting sites were searched.", "eV": {"r²SCAN+rVV10": -0.48, "rev-vdW-DF2": -0.35, "RPBE": 0.35}, "agreement": "The slab's 2 methods with dispersion agree on the sign, and span 0.13 eV, or 27% of r²SCAN+rVV10's value. RPBE, without dispersion, has the opposite sign to r²SCAN+rVV10.", "zero_point_term_to_add_eV": {"r²SCAN+rVV10": 0.0}}, {"quantity": "reaction energy", "definition": "The energy of the path's end less that of the reactants apart. It's negative where the step releases energy. The product is the minimum in which this path ends, and may not be the lowest.", "eV": {"r²SCAN+rVV10": -1.48, "rev-vdW-DF2": -1.03, "RPBE": 0.32}, "agreement": "The slab's 2 methods with dispersion agree on the sign, and span 0.45 eV, or 30% of r²SCAN+rVV10's value. RPBE, without dispersion, has the opposite sign to r²SCAN+rVV10.", "zero_point_term_to_add_eV": {"r²SCAN+rVV10": -0.03}}], "rate_constants": {"about": "log₁₀ of rates in s⁻¹ over one saddle at one site, by harmonic transition-state theory. Each takes its method's energies, and r²SCAN+rVV10's quantum vibrations of the atoms that the zero-point terms cover, with those under 50 cm⁻¹ raised to that. The spread is that of the methods with dispersion. It isn't the whole error, since tunnelling, other paths, anharmonic motion and the other atoms' entropy are left out. None is given where a barrier is too low for the theory, or from a molecule that the method binds by under 3kT. They haven't been checked against measurements, and aren't rates of growth or etching.", "tables": [{"of": "From the gas over the saddle. It's for a free site and an ideal gas at 1 Torr, and holds while adsorbed molecules mostly desorb again. None is given where they would mostly fill the site.", "rates": [{"celsius": 100, "log10_per_second": {"r²SCAN+rVV10": -2.3, "rev-vdW-DF2": -4.6, "RPBE": -21.6}, "spread_in_decades": 2.3}, {"celsius": 200, "log10_per_second": {"r²SCAN+rVV10": -1.3, "rev-vdW-DF2": -3.2, "RPBE": -16.5}, "spread_in_decades": 1.9}, {"celsius": 300, "log10_per_second": {"r²SCAN+rVV10": -0.6, "rev-vdW-DF2": -2.2, "RPBE": -13.2}, "spread_in_decades": 1.6}, {"celsius": 400, "log10_per_second": {"r²SCAN+rVV10": -0.1, "rev-vdW-DF2": -1.4, "RPBE": -10.8}, "spread_in_decades": 1.3}]}, {"of": "From the path's start over the saddle. The molecule can desorb instead, so this doesn't rank gases by how readily they react.", "rates": [{"celsius": 100, "log10_per_second": {"r²SCAN+rVV10": 2.7, "rev-vdW-DF2": 2.1, "RPBE": null}, "spread_in_decades": 0.6}, {"celsius": 200, "log10_per_second": {"r²SCAN+rVV10": 4.9, "rev-vdW-DF2": 4.4, "RPBE": null}, "spread_in_decades": 0.5}, {"celsius": 300, "log10_per_second": {"r²SCAN+rVV10": 6.3, "rev-vdW-DF2": 5.9, "RPBE": null}, "spread_in_decades": 0.4}, {"celsius": 400, "log10_per_second": {"r²SCAN+rVV10": 7.3, "rev-vdW-DF2": 7.0, "RPBE": null}, "spread_in_decades": 0.3}]}, {"of": "Backwards from the path's end over the saddle.", "rates": [{"celsius": 100, "log10_per_second": {"r²SCAN+rVV10": -11.4, "rev-vdW-DF2": -7.6, "RPBE": -6.3}, "spread_in_decades": 3.8}, {"celsius": 200, "log10_per_second": {"r²SCAN+rVV10": -6.3, "rev-vdW-DF2": -3.4, "RPBE": -2.3}, "spread_in_decades": 2.9}, {"celsius": 300, "log10_per_second": {"r²SCAN+rVV10": -3.0, "rev-vdW-DF2": -0.6, "RPBE": 0.3}, "spread_in_decades": 2.4}, {"celsius": 400, "log10_per_second": {"r²SCAN+rVV10": -0.7, "rev-vdW-DF2": 1.4, "RPBE": 2.1}, "spread_in_decades": 2.1}]}]}, "notes": ["A separate search over sites and conformers found no product of this equation alone that lies more than 0.05 eV below this path's."], "states": {"about": "All of these are r²SCAN+rVV10's, unless a key names another method. An atom's number is its place in the cell, and a bonded neighbour is any atom within about 1.3 times the sum of the covalent radii, which at a saddle can be a mere contact. Energies count from the surface before the step, with any arriving gas far away. An imaginary wavenumber is from DFT's curvature along a direction that the optimiser's model gave, so its size is a lower limit. Where a molecule has no bound empty level, its LUMO is a state of its box. A d band's centre is taken from 10 eV below the Fermi level to 5 eV above. The dipole is the whole cell's, and is positive where its positive end is on top.", "in_order": [{"state": "the surface before the step", "is": "a minimum", "bonded_neighbours_Å": {"Cu59": "9 Cu at 2.50 to 2.52", "Cu60": "9 Cu at 2.50 to 2.52"}, "bader_charges_e": {"Cu59": -0.03, "Cu60": -0.03}, "work_function_eV": 4.93, "d_band_centres_from_the_fermi_level_eV": {"Cu59": -2.64, "Cu60": -2.64}, "dipole_e_Å": 0.0}, {"state": "the arriving gas", "is": "a molecule of SiCl₄", "lengths_Å": {"Si65–Cl67": 2.02}, "bonded_neighbours_Å": {"Si65": "Cl69 2.02, Cl68 2.02, Cl67 2.02, Cl66 2.02", "Cl67": "Si65 2.02"}, "bader_charges_e": {"Si65": 3.03, "Cl67": -0.76}, "homo_lumo_gap_eV": {"r²SCAN+rVV10": 7.08}}, {"state": "the path's start", "is": "a minimum", "energy_eV": -0.48, "lengths_Å": {"Si65–Cl67": 2.03, "Si65–Cu60": 4.0, "Cl67–Cu59": 3.35}, "bonded_neighbours_Å": {"Cu59": "9 Cu at 2.50 to 2.52", "Cu60": "9 Cu at 2.48 to 2.52", "Si65": "Cl66 2.02, Cl68 2.03, Cl67 2.03, Cl69 2.03", "Cl67": "Si65 2.03"}, "bader_charges_e": {"Cu59": 0.0, "Cu60": -0.02, "Si65": 3.02, "Cl67": -0.77, "sum over the atoms from the gas": -0.04}, "work_function_eV": 4.55, "dipole_e_Å": 0.19}, {"state": "the saddle", "is": "a saddle", "energy_eV": 0.29, "lengths_Å": {"Si65–Cl67": 2.12, "Si65–Cu60": 2.75, "Cl67–Cu59": 2.57}, "imaginary_wavenumber_per_cm": 149, "bonded_neighbours_Å": {"Cu59": "9 Cu at 2.52 to 2.53, Cl67 2.57", "Cu60": "9 Cu at 2.52 to 2.54, Si65 2.75", "Si65": "Cl66 2.07, Cl69 2.12, Cl68 2.12, Cl67 2.12, Cu60 2.75", "Cl67": "Si65 2.12, Cu59 2.57"}, "bader_charges_e": {"Cu59": 0.09, "Cu60": -0.11, "Si65": 2.63, "Cl67": -0.72, "sum over the atoms from the gas": -0.29}, "work_function_eV": 4.98, "dipole_e_Å": -0.02, "other_bonds_since_the_reactants": "Cu56–Cl68 and Cu61–Cl69 formed"}, {"state": "the path's end", "is": "a minimum", "energy_eV": -1.48, "lengths_Å": {"Si65–Cl67": 4.63, "Si65–Cu60": 2.89, "Cl67–Cu59": 2.36}, "bonded_neighbours_Å": {"Cu59": "Cl67 2.36, 9 Cu at 2.49 to 2.59", "Cu60": "9 Cu at 2.49 to 2.57", "Si65": "Cl68 2.07, Cl66 2.09, Cl69 2.13, Cu57 2.24", "Cl67": "Cu63 2.36, Cu59 2.36, Cu64 2.36"}, "bader_charges_e": {"Cu59": 0.14, "Cu60": 0.05, "Si65": 2.04, "Cl67": -0.54, "sum over the atoms from the gas": -0.74}, "work_function_eV": 5.27, "dipole_e_Å": -0.15, "other_bonds_since_the_reactants": "Cu57–Si65, Cu61–Cl69, Cu63–Cl67 and Cu64–Cl67 formed"}]}, "structures": {"about": "Positions in Å of the reacting groups and the atoms that hold them, with the vacuum along +z. The slab is periodic in its plane, so two bonded atoms may be printed a cell apart. The minima and saddles are r²SCAN+rVV10's.", "the path's start": "Cu56 3.77 3.64 12.14; Cu57 5.02 5.82 12.13; Cu59 7.54 1.46 12.14; Cu60 6.28 3.64 12.11; Cu61 7.54 5.82 12.14; Cu63 10.06 1.46 12.14; Cu64 8.81 3.64 12.13; Si65 6.29 3.64 16.11; Cl66 6.31 3.65 18.13; Cl67 7.26 1.99 15.43; Cl68 4.38 3.62 15.45; Cl69 7.23 5.30 15.42", "the saddle": "Cu56 3.77 3.64 12.18; Cu57 5.01 5.84 12.10; Cu59 7.54 1.46 12.18; Cu60 6.29 3.64 12.18; Cu61 7.54 5.82 12.18; Cu63 10.07 1.45 12.12; Cu64 8.83 3.64 12.10; Si65 6.29 3.64 14.93; Cl66 6.28 3.64 17.01; Cl67 7.35 1.82 14.72; Cl68 4.18 3.64 14.72; Cl69 7.33 5.47 14.73", "the path's end": "Cu56 3.75 3.63 12.13; Cu57 5.02 5.81 12.12; Cu59 7.51 1.44 12.18; Cu60 6.25 3.65 12.14; Cu61 7.56 5.84 12.20; Cu63 10.10 1.44 12.18; Cu64 8.82 3.67 12.17; Si65 5.56 5.48 14.27; Cl66 5.42 3.54 15.07; Cl67 8.81 2.18 14.01; Cl68 4.39 6.64 15.53; Cl69 7.54 6.03 14.82"}, "run_times": ["search for the step's paths with the learned potential PET-MAD and D3(BJ) (69 atoms): 3,071 s on 16 vCPUs (AMD EPYC).", "first guesses at the step's saddles with the learned potential PET-MAD and D3(BJ) (69 atoms): 399 s on 16 vCPUs (AMD EPYC).", "searches for saddles and their ends with a learned potential, and not DFT, 3 runs (69 atoms): 5 to 158 s each on one shared H100.", "turning groups about their bonds, with no energies: 2 s on 4 vCPUs (AMD EPYC).", "relaxations with a learned potential, and not DFT, 2 runs (69 atoms): 16 to 20 s each on one shared H100.", "checks of the proposed structures with the learned potential PET-MAD and D3(BJ), 2 runs (69 atoms): 18 to 108 s each on 8 vCPUs (AMD EPYC, Intel Xeon).", "r²SCAN+rVV10 relaxation in our DFT code, with the learned potential PET-MAD choosing the steps, 8 runs (64 to 69 atoms): 72 to 550 s each on 16 vCPUs (AMD EPYC, Intel Xeon).", "r²SCAN+rVV10 single point in our DFT code, with a search for lower electronic states, 11 runs (64 to 69 atoms): 537 to 2,032 s each on 16 vCPUs (AMD EPYC, AMD EPYC 9755, Intel Xeon, Intel Xeon 6975P-C).", "r²SCAN+rVV10 relaxation of a molecule in our DFT code, with the learned potential PET-MAD choosing the steps (5 atoms): 17 s on 8 vCPUs (AMD EPYC).", "r²SCAN+rVV10 single point of a molecule in our DFT code, with a search for lower electronic states (5 atoms): 17 s on 8 vCPUs (AMD EPYC).", "r²SCAN+rVV10 search for saddles and their ends in our DFT code, with the learned potential PET-MAD choosing the steps (69 atoms): 10,580 s on 16 vCPUs (Intel Xeon).", "search for the lowest product with the learned potential PET-MAD and D3(BJ) (69 atoms): 420 s on 16 vCPUs (AMD EPYC).", "rev-vdW-DF2 single point of a molecule in our DFT code, with a search for lower electronic states (5 atoms): 14 s on 8 vCPUs (AMD EPYC).", "RPBE single point of a molecule in our DFT code, with a search for lower electronic states (5 atoms): 7 s on 8 vCPUs (AMD EPYC).", "rev-vdW-DF2 single point in our DFT code, with a search for lower electronic states (64 atoms): 382 s on 16 vCPUs (AMD EPYC).", "RPBE single point in our DFT code, with a search for lower electronic states (64 atoms): 287 s on 16 vCPUs (AMD EPYC).", "rev-vdW-DF2 single points on 3 structures in our DFT code, with a search for lower electronic states (69 atoms): 1,422 s on 16 vCPUs (AMD EPYC).", "RPBE single points on 3 structures in our DFT code, with a search for lower electronic states (69 atoms): 1,858 s on 16 vCPUs (Intel Xeon).", "r²SCAN+rVV10 force constants by finite differences in our DFT code, 4 runs (64 to 69 atoms): 426 to 4,137 s each on 16 vCPUs (AMD EPYC, Intel Xeon).", "r²SCAN+rVV10 force constants by finite differences in our DFT code (5 atoms): 68 s on 8 vCPUs (AMD EPYC)."]}